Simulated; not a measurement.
{"formula": "Rh2Zn", "space_group": "Cm", "property": "Bader charges", "method": {"name": "r²SCAN, with Bader's analysis of the density", "program": "our DFT code", "known_error": "In our tests on over 100 crystals, our DFT code's and VASP's mean charges of an element differed by 0.01 e in the median, and by about 0.3 e at most, in perchlorates, where our DFT code's match a calculation with all the electrons."}, "notes": ["Sites are numbered by element in the order of the structure's list, and are given only where an element's atoms differ by 0.05 e or more.", "A Bader charge is not an oxidation state: in a salt it's usually smaller, and in an alloy it also counts how the atoms share the space.", "Our own script averages the atoms' charges, and gives any maximum of the density on a bond between two like atoms of a non-metal or metalloid to those atoms.", "Electrons between the atoms, as in an electride, count as an atom's unless the density has a maximum there."], "structure": {"cell": {"a": 9.682, "b": 2.735, "c": 6.353, "beta": 103.4}, "sites": [["Rh", "2a", 0, 0, 0], ["Rh", "2a", 0.0636, 0, 0.6103], ["Rh", "2a", 0.3401, 0, 0.6669], ["Rh", "2a", 0.6772, 0, 0.3266], ["Zn", "2a", 0.4, 0, 0.283], ["Zn", "2a", 0.721, 0, 0.9368]], "relaxed_in": "r²SCAN", "starting_structure": "a calculated one from the Alexandria database"}, "values": {"mean_charges_e": {"Rh": -0.23, "Zn": 0.46}, "charges_of_unlike_sites_e": {"Rh1": -0.29, "Rh2": -0.18, "Rh3": -0.18, "Rh4": -0.27}, "mean_basin_volumes_Å3": {"Rh": 15.0, "Zn": 11.0}}, "ground_state": {"method": "r²SCAN", "program": "our DFT code", "energy_above_hull_meV_per_atom": 78, "magnetic_order": "none"}, "run_times": {"this_property": ["Our DFT code, r²SCAN single point with Bader charges (6 atoms, 1,152 k-points): 57 s on 4 vCPUs (AMD EPYC)."]}}